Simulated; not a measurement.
{"formula": "Ir2GeSi", "space_group": "P2_1/c", "property": "relaxed structure and formation energy", "method": {"name": "r²SCAN", "program": "our DFT code", "known_error": "On alloys and other crystals with few anions or none in our tests, it missed measured formation enthalpies by 0.05 eV per atom and volumes by 1.5% on average. Its competing phases and elements may have used any of our builds. Put on one zero, their energies agreed within 0.13 meV per atom in nine of ten, but about one magnetic run in fifty ended in another state."}, "notes": ["A learned potential took the relaxation's first steps, and DFT finished it. No distortion of lower symmetry was looked for, except any that an order of spins or orbitals brings, so the crystal may be unstable against one.", "The values with spin–orbit coupling rest on a further run, with no atom moved. All the others leave it out. In our tests on six compounds, our DFT code and VASP differed by 0.01 eV per atom on average in the coupling's effect on the formation energy.", "The hull is built from a list of measured and predicted phases of these elements, in the same method. Most of those were relaxed by a learned potential and then loosely by DFT, which in a few left the potential's cell as it was.", "In our tests the cohesive energies of 22 transition metals missed by 0.4 eV per atom on average, and a compound carries its elements' errors in proportion.", "The states at the Fermi level are averaged over about 0.1 eV.", "A label such as Ir1 counts that element's sites, in the structure's order.", "The formation energy is relative to fcc Ir, diamond Ge and diamond Si.", "Our list of phases has no other structure of this formula, so none was compared."], "structure": {"cell": {"a": 6.81, "b": 6.272, "c": 5.562, "beta": 90.42}, "sites": [["Ir", "4e", 0.1043, 0.2061, 0.0049], ["Ir", "4e", 0.348, 0.7049, 0.5029], ["Ge", "4e", 0.3763, 0.0846, 0.3117], ["Si", "4e", 0.1227, 0.5573, 0.1859]], "relaxed_in": "r²SCAN", "before_relaxation": {"source": "a calculated one from the Alexandria database", "space_group": "P2_1/c", "cell": {"a": 6.874, "b": 6.314, "c": 5.603, "beta": 90.27}, "sites": [["Ir", "4e", 0.1037, 0.2057, 0.0053], ["Ir", "4e", 0.3477, 0.7026, 0.5003], ["Ge", "4e", 0.3769, 0.0858, 0.3115], ["Si", "4e", 0.1229, 0.5574, 0.1851]]}}, "values": {"formation_energy_eV_per_atom": -0.553, "energy_above_hull_meV_per_atom": 0, "cohesive_energy_eV_per_atom": 6.25, "band_gap_eV": 0.0, "states_at_fermi_level_per_eV_per_atom": 0.4, "unenhanced_sommerfeld_coefficient_mJ_per_K2_per_mol_of_atoms": 0.93, "density_g_per_cm3": 13.56, "volume_Å3_per_atom": 14.85, "magnetic_order": "none", "formation_energy_with_spin_orbit_eV_per_atom": -0.528, "band_gap_with_spin_orbit_eV": 0.0, "states_at_fermi_level_with_spin_orbit_per_eV_per_atom": 0.41, "dimensions_of_bonding": 3, "is_polar": false, "nearest_neighbours_Å": {"Ir–Si": 2.37, "Ir–Ge": 2.51}, "neighbours": {"Ir1": "4 Si at 2.39 to 2.50 Å, 2 Ge at 2.52 and 2.62 Å and 5 Ir at 2.83 to 3.08 Å", "Ir2": "2 Si at 2.37 and 2.51 Å, 4 Ge (2 at 2.51, 1 at 2.62 and 1 at 2.68 Å) and 4 Ir (2 at 2.84, 1 at 3.07 and 1 at 3.08 Å)", "Ge": "6 Ir at 2.51 to 2.68 Å, 1 Si at 2.86 Å and 1 Ge at 2.88 Å", "Si": "6 Ir at 2.37 to 2.51 Å, 1 Si at 2.75 Å and 1 Ge at 2.86 Å"}, "lowest_mixture_of_other_formulas": [{"formula": "Ir4Ge5", "space_group": "P-4c2", "share_of_atoms": 0.45, "formation_energy_eV_per_atom": -0.355, "structure_is_from": "the Materials Project"}, {"formula": "IrSi", "space_group": "Pnma", "share_of_atoms": 0.3, "formation_energy_eV_per_atom": -0.731, "structure_is_from": "the Materials Project"}, {"formula": "Ir3Si2", "space_group": "P-3m1", "share_of_atoms": 0.25, "formation_energy_eV_per_atom": -0.68, "structure_is_by_analogy": true}], "energy_above_that_mixture_meV_per_atom": -3}, "notes_on_the_results": {"notes": ["The relaxed crystal is itself among the listed phases, one from Alexandria.", "No lower state came from starting with parallel spins."]}, "run_times": {"relaxation_and_ground_state": ["The learned potential PET-MAD, first guess at the structure, which DFT may not use (16 atoms): 17 s on 4 vCPUs (AMD EPYC).", "Our DFT code, r²SCAN single point, 2 runs (16 atoms): 14 s (48 k-points, spin-polarised) and 17 s (150 k-points, light settings) on 4 vCPUs (AMD EPYC).", "Our DFT code, r²SCAN single point, 3 runs (16 atoms): from 8 s (150 k-points, spin-polarised, light settings) to 17 s (420 k-points) on 16 vCPUs (AMD EPYC), summing to 39 s.", "Our DFT code, r²SCAN relaxation (16 atoms, 160 k-points, 8 steps): 26 s on 16 vCPUs (AMD EPYC).", "Our DFT code, r²SCAN single point with band energies (16 atoms, 200 k-points, bands at 272 k-points): 23 s on 16 vCPUs (AMD EPYC).", "Our DFT code, r²SCAN single point with density of states (16 atoms, 90 k-points, 720-point k-mesh for the density of states): 19 s on 16 vCPUs (AMD EPYC).", "Our DFT code, r²SCAN+SOC single point with density of states (16 atoms, 90 k-points, 720-point k-mesh for the density of states): 79 s on 16 vCPUs (AMD EPYC).", "Together these used 53 vCPU-minutes."]}}